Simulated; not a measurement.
{"formula": "BaLaAu10", "space_group": "Pmmm", "property": "Mössbauer parameters", "of": {"nucleus": "197Au"}, "method": {"name": "r²SCAN", "program": "dft", "known_error": "Those of linear gold(I) were 11 to 38% too small, and those of square-planar gold(III) up to 1.9 mm/s off, most of all where the measured one is near zero."}, "notes": ["Spin–orbit coupling is left out, which can move the gradients at and beside Au. In our tests it moved some heavy elements' by next to nothing, and Bi's in Bi₂Se₃ by over half."], "structure": {"cell": {"a": 4.611, "b": 5.716, "c": 9.864}, "sites": [["Ba", "1a", 0, 0, 0], ["La", "1g", 0, 0.5, 0.5], ["Au", "1d", 0.5, 0, 0.5], ["Au", "1f", 0.5, 0.5, 0], ["Au", "2q", 0, 0, 0.3391], ["Au", "2r", 0, 0.5, 0.1746], ["Au", "4v", 0.5, 0.2543, 0.2569]], "relaxed_in": "r²SCAN", "starting_structure": "a calculated one from the Alexandria database"}, "values": {"sites": {"Au1": {"isomer_shift_mm_per_s": null, "quadrupole_splitting_mm_per_s": 2.38, "Vzz_1e21_V_per_m2": 21.4, "asymmetry": 0.53, "Vzz_axis": "along b"}, "Au2": {"isomer_shift_mm_per_s": null, "quadrupole_splitting_mm_per_s": 2.72, "Vzz_1e21_V_per_m2": 24.3, "asymmetry": 0.57, "Vzz_axis": "along b"}, "Au3": {"isomer_shift_mm_per_s": null, "quadrupole_splitting_mm_per_s": -2.22, "Vzz_1e21_V_per_m2": -20.9, "asymmetry": 0.01, "Vzz_axis": "along a"}, "Au4": {"isomer_shift_mm_per_s": null, "quadrupole_splitting_mm_per_s": -2.34, "Vzz_1e21_V_per_m2": -21.9, "asymmetry": 0.25, "Vzz_axis": "along a"}, "Au5": {"isomer_shift_mm_per_s": null, "quadrupole_splitting_mm_per_s": 2.66, "Vzz_1e21_V_per_m2": 24.2, "asymmetry": 0.46, "Vzz_axis": "at 60° to its shortest bond (to Au)"}}}, "ground_state": {"method": "r²SCAN", "program": "dft", "energy_above_hull_meV_per_atom": 37, "magnetic_order": "none"}, "notes_on_the_results": {"notes": ["The parameters are for atoms at rest. Velocities are for the γ ray of 77.3 keV. The splitting has the sign of eQVzz, for the ground level's tabulated quadrupole moment Q of +547 mb (Stone, IAEA, INDC(NDS)-0833, 2021). A site's number counts its element's sites in the structure's order.", "At Au1 the isomer shift comes out as +0.84 mm/s.", "At Au2 the isomer shift comes out as +1.46 mm/s.", "At Au3 the isomer shift comes out as +2.21 mm/s.", "At Au4 the isomer shift comes out as +2.41 mm/s.", "At Au5 the isomer shift comes out as +1.15 mm/s.", "By Löwdin's projections in the DFT code, Au2's d orbitals hold 9.74 electrons, and dxy + dx²−y² − (dxz + dyz)/2 − dz² is −0.02, with z along the axis of Vzz; Au4's d orbitals hold 9.71 electrons, and dxy + dx²−y² − (dxz + dyz)/2 − dz² is +0.02, with z along the axis of Vzz; Au5's d orbitals hold 9.72 electrons, and dxy + dx²−y² − (dxz + dyz)/2 − dz² is −0.02, with z along the axis of Vzz. These counts move charge from anions to cations, so they compare only between sites with like neighbours, and to about 0.03 electron. A positive imbalance makes Vzz more positive, but uneven p orbitals, which aren't counted, often outweigh it.", "The isomer shift is against a source in Pt, from the density at the nucleus by a straight line that is fitted to the measured shifts of 12 sites. It misses those by nearly a fifth of their range, so the shift isn't given as a value."]}, "run_times": {"this_property": ["r²SCAN single point with electric field gradients (12 atoms, 770 k-points): 1.9 min on 4 vCPUs (Intel Xeon).", "r²SCAN single point with electric field gradients on a coarser k-mesh as a check (12 atoms, 336 k-points): 59 s on 4 vCPUs (Intel Xeon).", "r²SCAN single point (12 atoms, 336 k-points): 61 s on 4 vCPUs (AMD EPYC).", "Together these used 16 vCPU-minutes."]}}